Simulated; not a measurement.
{"formula": "EuCuIn4", "space_group": "Cmcm", "property": "plasma frequency and Fermi velocity", "method": {"name": "r²SCAN", "program": "The DFT code and BoltzTraP2 26.3.1", "known_error": "In our tests on 28 metals, its plasma frequencies missed the measured ones by 13% in the median and were mostly too high, most of all in the magnets Fe and FeSn, at 1.7 and 2.6 times the measured."}, "notes": ["BoltzTraP2 interpolated the bands from 9235 irreducible k-points. The sums over the Fermi surface are at 300 K, without spin–orbit coupling. The plasma frequency is Drude's, unscreened. All electrons are taken to have one mean free path λ, which isn't calculated. Correlations that make electrons heavier are left out.", "These are the figures of the magnetic order that is given, and can change much with that order.", "The remaining notes are on the crystal's structure and ground state.", "r²SCAN puts Eu's filled 4f levels too high, which narrows the gap of a compound of divalent Eu or closes it, and its volume can be 5% too small.", "r²SCAN can choose the wrong magnetic order in a metal."], "structure": {"cell": {"a": 4.501, "b": 16.994, "c": 7.363}, "sites": [["Eu", "4c", 0, 0.3807, 0.25], ["Cu", "4c", 0, 0.7268, 0.25], ["In", "4a", 0, 0, 0], ["In", "4c", 0, 0.5721, 0.25], ["In", "8f", 0, 0.186, 0.0488]], "relaxed_in": "r²SCAN", "starting_structure": "a measured one from the Crystallography Open Database"}, "values": {"plasma_frequency_eV": 4.0, "rms_fermi_velocity_1e5_m_per_s": 6.45, "resistivity_times_mean_free_path_1e-16_ohm_m2": 21.4, "lowest_plasma_frequency_eV": 3.76, "highest_plasma_frequency_eV": 4.36, "resistivity_times_mean_free_path_along_best_axis_1e-16_ohm_m2": 19.2, "resistivity_times_mean_free_path_along_worst_axis_1e-16_ohm_m2": 23.7}, "ground_state": {"method": "r²SCAN", "program": "dft", "energy_above_hull_meV_per_atom": 0, "magnetic_order": "antiferromagnetic"}, "notes_on_the_results": {"notes": ["The plasma frequency is 4.36 eV along a, 3.87 along c and 3.76 along b, with a root mean square of 4.00. On their own k-mesh, these sums have 0.35 states per eV and atom at the Fermi level.", "The resistivity times λ is 19.2 × 10⁻¹⁶ Ω m² along a, 21.7 along c and 23.7 along b, with a harmonic mean of 21.4."]}, "run_times": {"this_property": ["r²SCAN single point with band energies, 50 runs (24 atoms, 192 k-points, spin-polarised): from 2.3 min (bands at 76 k-points) to 7.0 min (bands at 369 k-points) on 16 vCPUs (AMD EPYC), summing to 4.2 h.", "BoltzTraP2, band interpolation and Boltzmann transport, 4 runs (24 atoms, 34 bands): from 7 s (76 irreducible k-points) to 29 s (1,502 irreducible k-points) on 4 vCPUs (AMD EPYC), summing to 63 s.", "BoltzTraP2, band interpolation and Boltzmann transport, 2 runs (24 atoms, 34 bands): 75 s (4,314 irreducible k-points) and 3.8 min (9,235 irreducible k-points) on 32 vCPUs (Intel Xeon).", "Together these used 70 vCPU-hours."]}}